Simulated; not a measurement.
{"formula": "SrTiSi2O7", "space_group": "C2", "property": "band gap", "method": {"name": "HSE06, without phonons or spin–orbit coupling, but for the values that name the coupling", "program": "dft"}, "notes": ["Coordinates of k are in the reciprocal axes of the conventional cell."], "structure": {"cell": {"a": 6.864, "b": 8.371, "c": 4.607, "beta": 99.07}, "sites": [["Sr", "2a", 0, 0, 0], ["Ti", "2a", 0, 0.5924, 0], ["Si", "4c", 0.213, 0.2688, 0.4289], ["O", "2b", 0, 0.1934, 0.5], ["O", "4c", 0.1358, 0.774, 0.2694], ["O", "4c", 0.1644, 0.4338, 0.2402], ["O", "4c", 0.2075, 0.6339, 0.7809]], "relaxed_in": "r²SCAN", "starting_structure": "a calculated one from the Alexandria database"}, "values": {"band_gap_eV": 4.67, "gap_type": "direct", "valence_top_at": "Γ", "conduction_bottom_at": "Γ", "least_direct_gap_eV": 4.67, "band_gap_with_spin_orbit_eV": 4.67}, "ground_state": {"method": "r²SCAN", "program": "dft", "energy_above_hull_meV_per_atom": 59, "band_gap_eV": 3.33, "magnetic_order": "none"}, "notes_on_the_results": {"notes": ["The conduction bands are as low at the zone-boundary point k = (0, 1, 0), to within 0.01 eV.", "Spin–orbit coupling doesn't change the gap in r²SCAN on this structure, and so is taken not to change HSE06's.", "The remaining notes are on the crystal's structure and ground state.", "Another structure of this formula, one from the Materials Project in space group Cmcm, lies 46 meV per atom below the crystal."], "on_the_method": {"known_error": "In our tests on 35 oxides of early transition metals to which it gave over 4 eV, HSE06's gap was always wider than the measured one, mostly an edge of absorption, by 1.0 eV on average."}}, "run_times": {"this_property": ["HSE06 single point with band energies (11 atoms, 48 k-points, bands at 5 k-points): 18 s on 16 vCPUs (Intel Xeon).", "r²SCAN+SOC single point with band energies (11 atoms, 75 k-points, with a search for the band edges over many further k-points): 28 s on 16 vCPUs (Intel Xeon).", "Together these used 12 vCPU-minutes.", "Of these, the runs added for a study of the band edges with spin–orbit coupling (methods run: r²SCAN+SOC) used 7.5 vCPU-minutes.", "A calculation may also rest on runs that weren't added for it."]}}